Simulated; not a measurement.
{"formula": "ZrCoPtIn", "space_group": "F-43m", "property": "orbital make-up of the electronic states", "method": {"name": "r²SCAN, with Löwdin's projections of the states", "program": "our DFT code", "known_error": "In our tests on 61 crystals, our DFT code and VASP agreed within 0.05 eV on a centre and 1 point on a share nine times in ten, but another choice of orbitals often changes a share by 10 to 60% of itself, and typically moves a centre by 0.1 eV, or by 0.3 for an early metal's d and 0.7 for a metal's p."}, "notes": ["Our DFT code projects the states on free atoms' orbitals, made orthogonal by Löwdin's method, and our own script averages over energy, so counts and shares are approximate.", "A shell's centre is the mean energy of the middle 80% of its filled states, over all its element's atoms, and its marks are the means around their 10% and 90% points. Its count includes its share of the bonds, so a formally empty shell has one too.", "Energies are from the Fermi level, and states are counted down to −12 eV, or −17 for Zr 4d, In 5s and In 5p. A shell may have gaps between its marks, so its centre is a mean and needn't be a level. Weight in a distant band can pull a mark far out, and the centre too.", "Densities of states are of both spins, and are converged to about 5%, except beside narrow peaks and in dips. Those at the Fermi level are averaged over about 0.1 eV, so beside a steep edge they take in its tail.", "The rest of the states lies in shells that aren't named, such as most elements' outer s, or in no orbital, as between the atoms. Most metals' empty p shells aren't projected on, so their neighbours' counts and shares take in part of that weight.", "These states are calculated without spin–orbit coupling, which would split In 5p and Pt 5d.", "The remaining notes are on the crystal's structure and ground state.", "r²SCAN puts the magnetic metals Cr, Fe and Co too low in energy beside many of their compounds, so one that has been made can seem unstable, most of all where that element is among its competing phases.", "r²SCAN can give a metal moments that are too large, or that the real one lacks, and can choose the wrong order."], "caution": "The crystal's structure or ground state is in some doubt; see the notes after the results.", "values": {"filled_shells": {"Zr 4d": {"electrons_per_atom": 3.1, "centre_eV": -2.88, "lower_mark_eV": -5.9, "upper_mark_eV": -0.6}, "Co 3d": {"electrons_per_atom": 7.8, "centre_eV": -2.47, "lower_mark_eV": -4.1, "upper_mark_eV": -1.3}, "Pt 5d": {"electrons_per_atom": 8.9, "centre_eV": -4.07, "lower_mark_eV": -5.3, "upper_mark_eV": -2.4}, "In 5s": {"electrons_per_atom": 1.2, "centre_eV": -6.93, "lower_mark_eV": -8.7, "upper_mark_eV": -2.4}, "In 5p": {"electrons_per_atom": 2.6, "centre_eV": -3.55, "lower_mark_eV": -6.2, "upper_mark_eV": -1.0}}, "states_at_the_fermi_level_per_eV_per_atom": 0.27, "mean_states_per_eV_per_atom_in_ranges_from_the_fermi_level": {"−1.5 to 0 eV": 0.56, "−0.3 to 0 eV": 0.36, "0 to 0.3 eV": 0.22, "0 to 1.5 eV": 0.52}, "shares_at_the_fermi_level_percent": {"Zr 4d": 38, "Pt 5d": 17, "In 5p": 17, "Co 3d": 16, "In 5s": 1, "the rest": 11}, "states_at_the_fermi_level_per_eV_per_atom_of_its_element": {"Zr 4d": 0.41, "Co 3d": 0.18, "Pt 5d": 0.18, "In 5s": 0.011, "In 5p": 0.18}}, "structure": {"cell": {"a": 6.487}, "sites": [["Zr", "4a", 0, 0, 0], ["Co", "4c", 0.25, 0.25, 0.25], ["Pt", "4d", 0.75, 0.75, 0.75], ["In", "4b", 0.5, 0.5, 0.5]], "relaxed_in": "r²SCAN", "starting_structure": "a calculated one from the Open Quantum Materials Database"}, "ground_state": {"method": "r²SCAN", "program": "our DFT code", "energy_above_hull_meV_per_atom": 37, "magnetic_order": "antiferromagnetic", "kind_of_order_is_decided_in_this_method": false}, "notes_on_the_results": {"notes": ["Within 1.5 eV of the Fermi level the density of states, per eV and atom and averaged over about 0.1 eV, is highest (1.28) at the lower end of that range. Within 1.5 eV of the Fermi level it is lowest (0.19) at +0.30 eV.", "The remaining notes are on the crystal's structure and ground state.", "The magnetic order is undecided, since the lowest states are too close to rank with confidence."]}, "run_times": {"this_property": ["Our DFT code, r²SCAN single point with density of states (8 atoms, 384 k-points, 1,960-point k-mesh for the density of states, spin-polarised): 42 s on 16 vCPUs (AMD EPYC)."]}}